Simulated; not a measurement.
{"material": "amorphous La₀.₆Al₀.₄O₁.₅ on InGaSb₂", "family": "amorphous insulators on silicon, germanium and other cubic channels", "design": {"channel": "InGaSb2", "host": "La", "guest": "Al", "share": 0.4, "nitrogen": 0}, "what": "one cell of amorphous La₀.₆Al₀.₄O₁.₅", "formula": "Al16La24O60", "method": "Quenched from the melt with the learned potential PET-MAD, which also gave the vibrations, and relaxed with its cell in r²SCAN (our DFT code). The gap with vibrations is from one snapshot, so its difference from the gap at rest is noisy. A gap is at Γ. It passes over one filled level for every 20 anions, and up to as many empty ones that are spread over fewer than ten atoms. The optical permittivity is from r²SCAN in VASP.", "check_against_measurements": {"summary": "This method failed its check, against internal photoemission from one group on 12 channels and photoemission from seven groups on silicon. Between channels, a change in the insulator's conduction edge over the channel's valence edge was 0.68 eV off (root mean square), where 0.5 was allowed and predicting no change gives 0.70. A change of insulator was 0.69 eV off for electrons, against 0.64, and 0.87 for holes, against 0.92. Without silica, both were about twice as far off as predicting no change. Against internal photoemission, the conduction edges of insulators other than silica lay 0.5 eV too low on silicon, on average, and 0.5 eV too high on germanium. Barriers for holes were 0.7 eV too high on average, and Al₂O₃'s and HfO₂'s on silicon 0.9 to 2.3 eV too high. Nine of the alloy channels weren't compared, SiGe among them. The channel's gap, which the barrier for electrons subtracts, is unchecked, as are the density, the permittivity and the bonds.", "properties": {}}, "caveats": ["By our own rule, a cell is partly crystallised if its cations' strongest Bragg peak is over half a perfect crystal's. Glassy ones have 0.15 to 0.4 of it, and some lie between.", "The hybrid's gaps of these glasses can miss those of real films by about 2 eV either way. Silica's is 9.9 eV against a measured 8.9 (Afanas'ev and Stesmans, 2000)."], "quench_ps": 13.8, "partly_crystallised": false, "density_g_cm3": 5.002, "optical_permittivity_zz": 3.471, "gap_ev": {"r2scan": 3.957, "hse06": 4.967, "dielectric_dependent_pbe0": 6.034, "dielectric_dependent_pbe0_with_vibrations": 5.939}, "cations": {"Al": {"anions_around": 4.125, "median_bond_angstrom": 1.767}, "La": {"anions_around": 6.833, "median_bond_angstrom": 2.504}}, "largest_force_left_ev_angstrom": 0.023, "structure_from_learned_potential": {"lattice_angstrom": [[11.561, 0.0, 0.0], [0.0, 11.561, 0.0], [0.0, 0.0, 11.561]], "sites_fractional": [["La", 0.1235, 0.2363, 0.2213], ["La", 0.286, 0.3404, 0.799], ["O", 0.2499, 0.4538, 0.5763], ["Al", 0.6364, 0.1218, 0.7019], ["Al", 0.7748, 0.4994, 0.928], ["O", 0.0637, 0.0787, 0.3553], ["La", 0.5905, 0.8428, 0.7355], ["Al", 0.2039, 0.9916, 0.1192], ["O", 0.1756, 0.4678, 0.9375], ["O", 0.5562, 0.3881, 0.3096], ["La", 0.3326, 0.7495, 0.1835], ["O", 0.0064, 0.4138, 0.6055], ["La", 0.3853, 0.6314, 0.6096], ["Al", 0.8912, 0.3656, 0.1296], ["O", 0.4626, 0.9219, 0.2454], ["O", 0.2893, 0.9948, 0.4104], ["O", 0.1643, 0.8922, 0.2287], ["La", 0.4479, 0.2881, 0.146], ["O", 0.094, 0.2505, 0.7586], ["O", 0.7449, 0.2028, 0.3587], ["Al", 0.1165, 0.5168, 0.6119], ["La", 0.4273, 0.047, 0.9272], ["La", 0.9326, 0.6972, 0.7835], ["O", 0.3713, 0.6367, 0.3537], ["O", 0.2958, 0.1018, 0.1791], ["O", 0.5194, 0.515, 0.52], ["O", 0.9119, 0.7454, 0.5865], ["O", 0.8676, 0.8198, 0.1684], ["La", 0.9116, 0.4674, 0.4267], ["O", 0.0825, 0.8509, 0.4562], ["La", 0.9362, 0.9692, 0.5711], ["O", 0.8318, 0.5106, 0.785], ["Al", 0.8219, 0.7923, 0.3152], ["O", 0.9139, 0.2172, 0.1523], ["Al", 0.3782, 0.0394, 0.2947], ["La", 0.6473, 0.4724, 0.6732], ["La", 0.6712, 0.8113, 0.0839], ["La", 0.9804, 0.6614, 0.1128], ["O", 0.796, 0.6341, 0.9979], ["Al", 0.1501, 0.9522, 0.3696], ["O", 0.1111, 0.6107, 0.7295], ["O", 0.7409, 0.0047, 0.6974], ["La", 0.7404, 0.1635, 0.0095], ["La", 0.9212, 0.0213, 0.2079], ["Al", 0.7632, 0.2277, 0.5073], ["La", 0.6336, 0.0101, 0.3407], ["O", 0.6487, 0.2689, 0.1431], ["O", 0.1784, 0.6034, 0.1715], ["O", 0.6299, 0.1691, 0.5579], ["O", 0.5418, 0.1963, 0.9663], ["O", 0.5593, 0.6426, 0.7392], ["O", 0.9461, 0.905, 0.7795], ["O", 0.4809, 0.1434, 0.3347], ["O", 0.3152, 0.1971, 0.612], ["O", 0.0578, 0.6792, 0.9378], ["O", 0.805, 0.4216, 0.2471], ["O", 0.8375, 0.3743, 0.9878], ["La", 0.907, 0.3063, 0.7552], ["Al", 0.552, 0.321, 0.8709], ["O", 0.0234, 0.4398, 0.1318], ["O", 0.4891, 0.3498, 0.7305], ["La", 0.4724, 0.5862, 0.927], ["O", 0.278, 0.158, 0.8951], ["O", 0.4474, 0.8258, 0.6047], ["O", 0.0564, 0.3554, 0.37], ["O", 0.6815, 0.2371, 0.7951], ["La", 0.5607, 0.591, 0.3274], ["La", 0.322, 0.9924, 0.6193], ["O", 0.5103, 0.0417, 0.7399], ["O", 0.9183, 0.6803, 0.3513], ["O", 0.8903, 0.1791, 0.5749], ["O", 0.8347, 0.9284, 0.383], ["O", 0.0902, 0.5967, 0.4818], ["O", 0.2947, 0.9113, 0.0325], ["O", 0.4735, 0.8261, 0.902], ["O", 0.5115, 0.6629, 0.1277], ["O", 0.6763, 0.7629, 0.2983], ["O", 0.0806, 0.057, 0.0689], ["Al", 0.0074, 0.7228, 0.4716], ["La", 0.1034, 0.063, 0.8433], ["O", 0.2841, 0.2959, 0.3817], ["O", 0.3249, 0.5638, 0.7883], ["O", 0.7154, 0.0088, 0.161], ["O", 0.2576, 0.3796, 0.1603], ["Al", 0.1877, 0.6048, 0.8691], ["O", 0.1159, 0.0419, 0.6264], ["Al", 0.1671, 0.4746, 0.086], ["Al", 0.3185, 0.8243, 0.9092], ["La", 0.1267, 0.233, 0.5399], ["Al", 0.6914, 0.3199, 0.2754], ["O", 0.43, 0.3859, 0.9585], ["O", 0.6342, 0.4532, 0.8945], ["O", 0.2639, 0.9124, 0.8008], ["O", 0.7266, 0.9258, 0.9198], ["Al", 0.8276, 0.9864, 0.8241], ["O", 0.2849, 0.6895, 0.9629], ["O", 0.8927, 0.1172, 0.8682], ["La", 0.2304, 0.4862, 0.3552], ["La", 0.4476, 0.2917, 0.4963], ["O", 0.7613, 0.379, 0.5291]]}, "structure_after_r2scan": {"lattice_angstrom": [[11.745, -0.179, 0.048], [-0.179, 11.56, 0.06], [0.048, 0.06, 11.557]], "sites_fractional": [["La", 0.124, 0.2333, 0.2251], ["La", 0.2823, 0.3462, 0.8027], ["O", 0.2427, 0.4591, 0.5759], ["Al", 0.6347, 0.1303, 0.7113], ["Al", 0.7764, 0.497, 0.9329], ["O", 0.0633, 0.0721, 0.3487], ["La", 0.585, 0.8482, 0.7334], ["Al", 0.2103, 0.9918, 0.1209], ["O", 0.1732, 0.473, 0.9383], ["O", 0.5607, 0.388, 0.2924], ["La", 0.3415, 0.7539, 0.1829], ["O", 0.0079, 0.4129, 0.6048], ["La", 0.3912, 0.629, 0.6043], ["Al", 0.8973, 0.3632, 0.1294], ["O", 0.4613, 0.9294, 0.2455], ["O", 0.2832, 0.9888, 0.4135], ["O", 0.1676, 0.8883, 0.2271], ["La", 0.4391, 0.2878, 0.1528], ["O", 0.0892, 0.2514, 0.7622], ["O", 0.7468, 0.2128, 0.3721], ["Al", 0.1127, 0.5227, 0.6116], ["La", 0.4215, 0.0565, 0.9257], ["La", 0.9273, 0.7064, 0.7878], ["O", 0.3759, 0.6363, 0.3527], ["O", 0.2992, 0.1028, 0.1864], ["O", 0.5256, 0.5091, 0.5165], ["O", 0.9077, 0.746, 0.5899], ["O", 0.8775, 0.8138, 0.1663], ["La", 0.9138, 0.46, 0.4215], ["O", 0.073, 0.85, 0.4534], ["La", 0.9379, 0.9736, 0.5604], ["O", 0.8298, 0.5112, 0.789], ["Al", 0.8209, 0.7902, 0.3112], ["O", 0.9167, 0.2149, 0.1509], ["Al", 0.3775, 0.0382, 0.3045], ["La", 0.6467, 0.473, 0.6778], ["La", 0.6888, 0.7897, 0.0688], ["La", 0.9909, 0.6621, 0.1143], ["O", 0.8083, 0.6244, 0.0092], ["Al", 0.1472, 0.9481, 0.3662], ["O", 0.1056, 0.6126, 0.7303], ["O", 0.7334, 0.014, 0.7102], ["La", 0.7394, 0.1747, 0.0059], ["La", 0.9279, 0.0134, 0.1888], ["Al", 0.7628, 0.2335, 0.519], ["La", 0.6386, 0.0316, 0.2992], ["O", 0.6378, 0.211, 0.1757], ["O", 0.185, 0.604, 0.1728], ["O", 0.6279, 0.1891, 0.5728], ["O", 0.5379, 0.2071, 0.9768], ["O", 0.5577, 0.6442, 0.7349], ["O", 0.9531, 0.9166, 0.762], ["O", 0.4771, 0.1402, 0.3541], ["O", 0.315, 0.2033, 0.6164], ["O", 0.0607, 0.6875, 0.9358], ["O", 0.8024, 0.4122, 0.2385], ["O", 0.836, 0.3704, 0.9908], ["La", 0.9067, 0.3126, 0.7511], ["Al", 0.5462, 0.3304, 0.8814], ["O", 0.0252, 0.4427, 0.1335], ["O", 0.4862, 0.3583, 0.7419], ["La", 0.4652, 0.5896, 0.9229], ["O", 0.275, 0.164, 0.896], ["O", 0.4334, 0.8266, 0.6097], ["O", 0.0595, 0.3521, 0.3702], ["O", 0.6799, 0.2462, 0.8042], ["La", 0.5616, 0.5892, 0.3198], ["La", 0.3186, 0.9945, 0.6211], ["O", 0.5077, 0.0482, 0.7432], ["O", 0.9088, 0.6768, 0.3566], ["O", 0.887, 0.1797, 0.5823], ["O", 0.8274, 0.9304, 0.3701], ["O", 0.0832, 0.5979, 0.4798], ["O", 0.3, 0.9145, 0.0345], ["O", 0.4722, 0.8346, 0.9005], ["O", 0.5098, 0.6621, 0.1205], ["O", 0.6811, 0.75, 0.2834], ["O", 0.0906, 0.0548, 0.0672], ["Al", 0.9985, 0.7204, 0.4738], ["La", 0.0989, 0.0639, 0.8421], ["O", 0.29, 0.302, 0.3796], ["O", 0.3192, 0.5685, 0.785], ["O", 0.7271, 0.9934, 0.1199], ["O", 0.2546, 0.3793, 0.1597], ["Al", 0.1841, 0.6103, 0.8665], ["O", 0.1172, 0.0467, 0.6199], ["Al", 0.1692, 0.4763, 0.0871], ["Al", 0.3193, 0.8298, 0.909], ["La", 0.1314, 0.2388, 0.5448], ["Al", 0.6895, 0.3118, 0.2742], ["O", 0.4248, 0.3912, 0.9661], ["O", 0.6331, 0.4589, 0.9074], ["O", 0.2616, 0.921, 0.8059], ["O", 0.753, 0.8517, 0.8812], ["Al", 0.8288, 0.9723, 0.8204], ["O", 0.2847, 0.6932, 0.9596], ["O", 0.8839, 0.096, 0.8899], ["La", 0.2302, 0.4895, 0.3565], ["La", 0.4497, 0.2915, 0.4984], ["O", 0.7739, 0.3845, 0.5456]]}, "run_times": ["r²SCAN and HSE06 on the channel's crystal in our DFT code (8 atoms): 296 s on 16 vCPUs (Intel Xeon).", "melt, quench and vibrations of the glass with PET-MAD, 6 runs (100 atoms): 806 to 864 s each on 4 vCPUs (Intel Xeon).", "r²SCAN relaxation of the glass in our DFT code, 6 runs (100 atoms): 93 to 363 s each on 16 vCPUs (AMD EPYC, Intel Xeon).", "levels of the glass in our DFT code, once with HSE06 and twice with dielectric-dependent PBE0, 6 runs (100 atoms): 216 to 385 s each on 16 vCPUs (AMD EPYC).", "melt and quench of the insulator on the channel with PET-MAD, 10 runs (265 atoms): 784 to 1,376 s each on 16 vCPUs (AMD EPYC, Intel Xeon).", "r²SCAN relaxation of the stack in our DFT code, 10 runs (265 atoms): 485 to 908 s each on 16 vCPUs (AMD EPYC, Intel Xeon)."]}